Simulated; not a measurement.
{"formula": "RbDyO2", "space_group": "R-3m", "property": "point defect", "of": {"defect": "Pr on Dy's site"}, "method": {"name": "r²SCAN supercell at one k-point, searched from several starting structures in PBEsol, corrected for its size, and set against HSE06's band edges, with the 4f electrons of Pr held in the core, as many as Pr³⁺ has", "program": "VASP 6.6.1, with our DFT code for the band edges and the permittivity, and pydefect 0.10.1 for the correction", "known_error": "This sort of defect wasn't checked systematically, but donors' levels deeper than 0.1 eV were 0.4 eV from measured ones on average, and anion vacancies' 0.6 eV; any level at which the 4f shell of Pr gains or loses an electron is missing, and so is any charge that needs one; formation energies were 0.5 eV off for Schottky and Frenkel pairs, nearly all in halides, and a like calculation of neutral oxygen vacancies was 0.8 eV off."}, "notes": ["Charges from +2 to −2 were calculated, in a supercell of 48 atoms whose images lie 9.7 Å apart. There, at one mean-value k-point, away from Γ, VASP relaxed 15 defect structures with PBEsol, and then, with r²SCAN, the best at each charge that the defect held. A relaxation stops, often at its first step in the second functional, once it is predicted to gain under 4 meV more in the first or 8 meV in the second, and that gain is counted. One that runs out of steps may have up to 50 meV left. The size correction (after Kumagai and Oba) uses a static permittivity of 10.0 to 17.0 by axis.", "Aligned by the mean electrostatic potential, HSE06's valence-band top lies 0.72 eV below r²SCAN's, and its conduction-band bottom 0.27 eV above r²SCAN's, whose gap is 4.08 eV with the supercell's settings. The 4f electrons of Dy are held in the core, so any band edge, level or trapping that they would bring is left out. Unless it is said below, a deep level stays put while those edges move, so its depth changes by that edge's shift.", "The competing phases have Pr only as trivalent, so a real phase with another valence could raise the defect's least cost.", "The 4f electrons of Pr are held in the core, so any band edge, level or trapping that they would bring is left out.", "O₂ is taken as no richer than at 1000 K and 1 bar, and all else is at 0 K.", "The remaining notes are on the crystal's structure and ground state.", "Dy is calculated as trivalent, with its 4f electrons held in the core, so their moment and levels are left out. Its PAW file is pslibrary's, regenerated with an added f projector that was set by agreement with VASP.", "The gap in r²SCAN is usually too narrow, but the 4f levels that are left out, above all Pr's and Tb's, can really lie inside a wide gap, and make the real one narrower still."], "caution": "Some of these results are doubtful; see the notes after them.", "structure": {"cell": {"a": 3.478, "c": 19.527}, "sites": [["Rb", "3a", 0, 0, 0], ["Dy", "3b", 0, 0, 0.5], ["O", "6c", 0, 0, 0.2253]], "relaxed_in": "r²SCAN", "starting_structure": "a measured one from the Crystallography Open Database"}, "values": {"host_band_gap_eV": 5.08, "stable_charges": [0], "transition_levels": [], "formation_energy_with_fermi_level_at_valence_band_top_eV": {"0": 0.12, "-1": 5.57}, "formation_energy_with_fermi_level_in_mid_gap_eV": 0.12, "growth_for_these_energies": {"favours_the_defect": "most", "chemical_potentials_from_elements_at_0_K_eV": {"Pr": -7.23, "Dy": -8.15}, "in_equilibrium_with": ["solid RbPrO₂ from the Materials Project"]}}, "ground_state": {"method": "r²SCAN", "program": "our DFT code", "energy_above_hull_meV_per_atom": 0, "magnetic_order_without_4f_moments": "none"}, "notes_on_the_results": {"notes": ["No negative state was found to be stable in the gap (though the crossing (0/−1) lies only 0.37 eV inside the conduction band).", "At a charge of 0, it has 6 O at 2.40 Å, where Dy had 6 O at 2.31 Å. At a charge of +1 the defect has the localised hole. 70% of its orbital is on one O, with 11% on another O, 4.7 Å away. The first O's 2 bonds to Dy, of 2.31 Å, lengthen by between 0.21 and 0.25 Å, its bond to Pr, of 2.40 Å, lengthens by 0.07 Å, and its 3 bonds to Rb, of 2.85 to 2.94 Å, lengthen by 0.01 Å.", "The following capture's numbers are only for information, and aren't settled, since the energy of one of its two charges isn't. At a charge of +1 the defect can capture an electron from the conduction-band bottom, which frees 4.63 eV. The atoms then move, by 3.9 amu^½ Å in mass-weighted distance, and give 1.39 eV to phonons, so the emission peaks at 3.24 eV. Of that relaxation, 0.44 eV is the correction for the cell's size, mostly for the ions' polarisation beyond it. The motion and its forces are only those within the cell. By the forces that set off that motion, the phonons' mean energy is 41 meV, and so the Huang–Rhys factor is 34. That makes the band 0.56 eV wide at half its height in the cold, and 0.69 eV at 300 K. The two states' parabolas cross 1.9 eV up, which is the classical barrier to capture without light. Any error in HSE06's gap passes into these energies.", "A hole traps itself beside it by 0.44 eV, and in the perfect crystal by 0.49 eV, so the defect hardly binds it, and the energy and levels at a charge of +1 aren't counted.", "These numbers aren't settled, and are only for information. With the Fermi level at the valence-band top, the formation energy came out at 1.23 eV at a charge of +2 and −0.32 eV at +1. A localised carrier's energy is from an orbital of the distorted cell without it, and moves with its band edge from r²SCAN to HSE06. Counted from the valence-band top, the runs put the level (+1/0) at 0.44 eV.", "At a charge of −1, where it isn't stable, the last carriers may be the band's own, which only so small a cell holds near the defect. An electron that might trap itself beside it wasn't sought. Only the nearest neighbours are listed, so longer bonds may be left out. HSE06 often makes so wide a gap too narrow, by a few tenths of an eV or, in the widest, by over 2 eV, so levels may lie further from one edge or both than is given, and one just inside the true gap may be missed. The edges' error also passes into the formation energies of charged states, and of those with a shallow or localised carrier.", "Another form of this crystal is 2 meV per atom lower, so this one may be unstable to a distortion that this supercell can't hold."]}, "run_times": {"this_property": ["Our DFT code, r²SCAN single point (4 atoms, 196 k-points): 5 s on 4 vCPUs (AMD EPYC).", "Our DFT code, HSE06 single point with band energies (4 atoms, 81 k-points, bands at 2 k-points): 19 s on 16 vCPUs (AMD EPYC).", "Our DFT code, r²SCAN single point with band energies (4 atoms, 432 k-points, bands at 4 k-points): 7 s on 4 vCPUs (AMD EPYC).", "Our DFT code, r²SCAN DFPT Γ-point phonons, permittivity and Born charges with their ground state (4 atoms, 196 k-points, 256-point k-mesh for the field's response in a reduced basis, 672-point k-mesh for the sum of the electric susceptibility): 99 s on 4 vCPUs (Intel Xeon 6975P-C).", "pydefect, finite-size charge corrections, 18 runs: 2 to 3 s each on 4 vCPUs (AMD EPYC), summing to 51 s.", "Its runs, timed or not, include those on the perfect crystal, and any on an element, but not those behind its hull of competing phases."]}}